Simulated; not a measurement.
{"formula": "K3HgNi2F9", "space_group": "P-3m1", "property": "Bader charges", "method": {"name": "r²SCAN+U (U = 2.4 eV on Ni), with Bader's analysis of the density", "program": "our DFT code", "known_error": "In our tests on over 100 crystals, our DFT code's and VASP's mean charges of an element differed by 0.01 e in the median, and by about 0.3 e at most, in perchlorates, where our DFT code's match a calculation with all the electrons."}, "notes": ["A Bader charge is not an oxidation state: in a salt it's usually smaller, and in an alloy it also counts how the atoms share the space.", "Our own script averages the atoms' charges, and gives any maximum of the density on a bond between two like atoms of a non-metal or metalloid to those atoms.", "The values leave out spin–orbit coupling.", "The remaining notes are on the crystal's structure and ground state.", "In our tests on five chlorides and bromides, the gap in r²SCAN with a U was up to 1.5 eV too narrow. We have tested no fluoride, whose gap may be several eV too narrow.", "r²SCAN+U can choose the wrong magnetic order, or give one to a crystal that really has none."], "structure": {"cell": {"a": 5.848, "c": 7.369}, "sites": [["K", "1a", 0, 0, 0], ["K", "2d", "1/3", "2/3", 0.3155], ["Hg", "1b", 0, 0, 0.5], ["Ni", "2d", "1/3", "2/3", 0.8484], ["F", "3e", 0.5, 0, 0], ["F", "6i", 0.175, 0.825, 0.6902]], "relaxed_in": "r²SCAN+U (U = 2.4 eV on Ni)", "starting_structure": "a calculated one from the Alexandria database"}, "values": {"mean_charges_e": {"K": 0.9, "Hg": 1.32, "Ni": 1.49, "F": -0.78}, "mean_basin_volumes_Å3": {"K": 18.9, "Hg": 17.1, "Ni": 8.6, "F": 14.1}}, "ground_state": {"method": "r²SCAN+U", "program": "our DFT code", "energy_above_hull_meV_per_atom": 24, "magnetic_order": "antiferromagnetic"}, "run_times": {"this_property": ["Our DFT code, r²SCAN+U single point with Bader charges (15 atoms, 240 k-points, spin-polarised): 34 s on 16 vCPUs (Intel Xeon)."]}}